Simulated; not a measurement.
{"formula": "TlI", "space_group": "Pm-3m", "property": "the optical frequencies, with the atoms that move in each", "method": {"name": "lattice dynamics at Γ, starting from the crystal as relaxed in optB86b-vdW", "program": "VASP 6.6.1", "run_in": "optB86b-vdW", "as_run": ["VASP calculated the vibrations at Γ from displacements in optB86b-vdW, for the relaxed crystal."], "in_general": "The harmonic frequencies at the zone centre of the primitive cell are calculated in the ground state's own method and magnetic order, for a metal or an insulator. They leave out the longitudinal shift, anharmonicity and the rest of the zone, so they can't show that a crystal is stable. Against 15 or more crystals' measurements, r²SCAN's and HSE06's highest frequency was typically 2 or 3% off, more if soft. Our DFT code gives the force constants, or VASP the forces on displaced atoms, from which our own scripts take them. The scripts impose the crystal's symmetry and the acoustic sum rule, and find the modes."}, "notes": ["VASP calculated the vibrations at Γ from displacements in optB86b-vdW, for the relaxed crystal."], "values": {"lowest_optical_vibration_at_Γ_in_cm⁻¹": 35, "highest_vibration_at_Γ_without_the_longitudinal_shift_in_cm⁻¹": 35}, "structure": {"cell": {"a": 4.193}, "sites": [["Tl", "1a", 0, 0, 0], ["I", "1b", 0.5, 0.5, 0.5]], "relaxed_in": "optB86b-vdW", "starting_structure": "a calculated one from the Materials Project"}, "notes_on_the_results": {"notes": ["Optical vibrations at Γ in cm⁻¹: 35 (×3). Its kinetic energy is 62% I and 38% Tl. In a polar crystal these are the transverse frequencies.", "Each element's frequency in cm⁻¹, if one of its atoms moved in every primitive cell, all in step, with the other atoms held, as a root mean square over sites and directions: Tl 22 and I 28. The root mean square of all the frequencies at Γ, with the three acoustic ones as zero, is 25 cm⁻¹."]}, "run_times": {"this_calculation": ["VASP, optB86b-vdW forces in one displaced cell for Γ phonons, 2 runs (2 atoms, 256 k-points): 25 to 26 s each on 16 vCPUs."]}}